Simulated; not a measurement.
{"formula": "CeSeBr", "space_group": "P2_1/c", "property": "magnetic ground state among collinear orders", "method": {"name": "r²SCAN+rVV10", "program": "dft", "known_error": "On compounds of Ce, Yb and the actinides in our tests, it told rightly whether a magnet has a net moment or is an antiferromagnet in 29 of 41, and gave moments to 30 of 43 that have no magnetic order. Its competing phases and elements may have used any of our builds. Put on one zero, their energies agreed within 0.13 meV per atom in nine of ten, but about one magnetic run in fifty ended in another state."}, "notes": ["The moments are spins alone, and a site's is that within a sphere whose radius is about 0.4 of its atom's shortest bond.", "r²SCAN leaves the 4f electron of trivalent Ce at the Fermi level, which can make an insulator a metal. A partly filled 4f shell has several states in r²SCAN, and a calculation can end in one that is up to 0.1 eV per atom above the lowest.", "The moment on Ce is the spin alone, without the orbital moment, which opposes the spin and is usually larger."], "caution": "Some of these results are doubtful; see the notes after them.", "values": {"magnetic_order": "ferromagnetic", "kind_of_order_is_decided_in_this_method": false, "net_moment_μB_per_formula_unit": 1.0, "magnetisation_T": 0.12, "site_moments_μB": {"Ce": 1.0}, "list_of_orders": [{"order": "spins opposed in none of the Ce–Ce pairs at 4.47 Å, none at 4.55 Å, all at 4.94 Å, none at 5.62 Å, all at 5.93 Å and none at 7.18 Å", "energy_meV_per_magnetic_atom": 0.0}, {"order": "parallel spins", "energy_meV_per_magnetic_atom": 0}, {"order": "spins opposed in none of the Ce–Ce pairs at 4.47 Å, all at 4.55 Å, none at 4.94 Å, all at 5.62 Å, all at 5.93 Å and none at 7.18 Å", "energy_meV_per_magnetic_atom": 0.6}, {"order": "spins opposed in half of the Ce–Ce pairs at 4.47 Å, none at 4.55 Å, all at 4.94 Å, half at 5.62 Å, half at 5.93 Å and none at 7.18 Å", "energy_meV_per_magnetic_atom": 0.8}]}, "structure": {"cell": {"a": 7.261, "b": 7.183, "c": 7.41, "beta": 102.27}, "sites": [["Ce", "4e", 0.1877, 0.0441, 0.294], ["Se", "4e", 0.0654, 0.7462, 0.514], ["Br", "4e", 0.4482, 0.1912, 0.6457]], "relaxed_in": "r²SCAN+rVV10", "starting_structure": "a calculated one, made by putting other elements into a structure from the Materials Project or the Crystallography Open Database and relaxing it with the learned potential PET-OMat"}, "ground_state": {"method": "r²SCAN+rVV10", "program": "dft", "energy_above_hull_meV_per_atom": 12}, "notes_on_the_results": {"notes": ["By their coarse meshes of k-points, the list's energies can be several meV off.", "The magnetic order is undecided, since the lowest states are too close to rank with confidence. One of them has opposed spins and no net moment, and the values are for another. The pairs that Se or Br bridges at over 140° are Ce–Se–Ce at 5.62 Å (146°); and Ce–Br–Ce at 5.93 Å (150°).", "This is the lowest state found from 15 collinear starts. The list's distances and energies, per Ce, are from rougher runs with fewer k-points, on the structure relaxed from parallel spins. With the full k-points, and relaxed only where that promised a gain, the best other state lies within 0.1 meV per Ce of it. In the rougher runs, an opposed order at +0.8 meV per Ce has a gap in r²SCAN+rVV10 that is 0.08 eV wider than parallel spins'. The list leaves out further states, from +1.3 up.", "Beside the open 4f shell of trivalent Ce, the gap in r²SCAN+rVV10 usually opens at the 4f levels, and one of this size was typically a third of HSE06's in our tests."]}}